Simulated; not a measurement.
{"formula": "RbLuBeF6", "space_group": "P2_1/m", "property": "phonon spectrum", "method": {"name": "harmonic phonons by finite displacements in r²SCAN", "program": "The DFT code for the forces and phonopy 4.13 for the interpolation, with our own scripts for the force constants and sums", "known_error": "In our tests of r²SCAN on insulators without moments, the highest optical frequency at Γ, without any longitudinal shift, was typically 1.3% from the measured one (91 crystals) and the entropy at 298 K 1.2% (62), with nine in ten within about 6 and 4%, but one soft polar mode was 30% too low."}, "notes": ["The force constants are from frozen waves at 8 distinct wavevectors, on a superlattice that is at least 11 Å across.", "The LO–TO splitting is from Born charges and ε∞ found by perturbation theory with r²SCAN.", "The optical frequencies at Γ are without the shift of the longitudinal modes.", "The sums over the modes are given whether or not the crystal survives to each temperature, and leave out anharmonicity and thermal expansion.", "An instability between the calculated wavevectors could be missed, as could a weak one to a uniform strain.", "The Debye temperature is that of a Debye spectrum with the same mean frequency, and can lie far from the usual one, which rests on the sound waves.", "The dispersion's lines are in the reciprocal axes of the conventional cell, and run from Γ up to the wave that doubles the primitive cell. A point with * is interpolated, which is least sure for the lowest branches, and can make a real mode imaginary. At ζ = 0 the longitudinal modes have their shift for that direction.", "Wavevectors q are in the reciprocal axes of the conventional cell.", "The remaining notes are on the crystal's structure and ground state.", "r²SCAN puts Lu's filled 4f levels above fluorine's 2p band, so a fluoride's gap can be too narrow in r²SCAN. In our tests two Lu fluorides' gaps lay 1.2 to 1.3 eV under those with Y in place of Lu, against 0.2 to 0.3 in HSE06.", "The gap of a halide in r²SCAN is typically 25 to 35% too narrow, by our tests."], "structure": {"cell": {"a": 6.404, "b": 5.753, "c": 7.11, "beta": 113.95}, "sites": [["Rb", "2e", 0.083, 0.25, 0.216], ["Lu", "2e", 0.3927, 0.25, 0.8224], ["Be", "2e", 0.7683, 0.25, 0.5358], ["F", "2e", 0.573, 0.25, 0.6083], ["F", "2e", 0.9999, 0.25, 0.7288], ["F", "4f", 0.2428, 0.5329, 0.5974], ["F", "4f", 0.3237, 0.5012, 0.0291]], "relaxed_in": "r²SCAN", "starting_structure": "a calculated one from the Materials Project"}, "values": {"has_imaginary_modes": false, "highest_frequency_cm-1": 921, "optical_frequencies_at_gamma_cm-1": [77, 82, 86, 88, 92, 100, 100, 102, 103, 116, 127, 138, 145, 155, 172, 177, 188, 193, 196, 196, 200, 217, 222, 230, 244, 247, 262, 282, 287, 290, 298, 326, 338, 343, 389, 397, 402, 402, 408, 422, 424, 428, 460, 597, 621, 773, 782, 788, 801, 836, 851], "highest_longitudinal_frequency_at_gamma_cm-1": 921, "frequencies_at_zone_boundary_cm-1": {"q = (1/2, 0, 1/2)": [43, 58, 64, 70, 75, 84, 91, 97, 98, 102, 111, 113, 121, 124, 133, 152, 163, 164, 181, 181, 186, 193, 199, 200, 214, 217, 224, 250, 261, 272, 279, 286, 287, 324, 330, 332, 356, 370, 394, 401, 418, 420, 422, 430, 445, 446, 606, 611, 768, 786, 796, 816, 834, 899], "q = (1/2, 0, 0)": [52, 61, 64, 72, 76, 91, 92, 93, 102, 102, 107, 120, 122, 129, 132, 146, 157, 164, 176, 184, 186, 190, 199, 202, 216, 219, 236, 252, 262, 277, 278, 279, 281, 323, 330, 334, 356, 387, 388, 401, 418, 421, 422, 427, 431, 450, 606, 611, 779, 786, 796, 818, 852, 874], "q = (0, 0, 1/2)": [53, 55, 62, 70, 75, 80, 81, 89, 94, 108, 111, 117, 117, 120, 123, 149, 149, 155, 183, 189, 191, 192, 198, 216, 222, 229, 241, 248, 258, 268, 272, 293, 302, 314, 322, 330, 343, 389, 397, 401, 408, 415, 422, 429, 445, 456, 597, 623, 773, 782, 798, 800, 837, 909], "q = (0, 1/2, 1/2)": [61, 61, 70, 70, 78, 78, 95, 95, 103, 103, 118, 118, 127, 127, 159, 159, 164, 164, 172, 172, 190, 190, 192, 192, 219, 219, 244, 244, 275, 275, 278, 278, 293, 293, 328, 328, 380, 380, 395, 395, 412, 412, 422, 422, 449, 449, 608, 608, 784, 784, 816, 816, 848, 848], "q = (0, 1/2, 0)": [65, 65, 68, 68, 87, 87, 97, 97, 106, 106, 121, 121, 131, 131, 140, 140, 167, 167, 173, 173, 182, 182, 197, 197, 213, 213, 255, 255, 277, 277, 282, 282, 288, 288, 335, 335, 381, 381, 393, 393, 404, 404, 422, 422, 455, 455, 607, 607, 777, 777, 821, 821, 854, 854], "q = (1/2, 1/2, 1/2)": [66, 66, 76, 76, 82, 82, 92, 92, 108, 108, 120, 120, 129, 129, 139, 139, 167, 167, 180, 180, 185, 185, 197, 197, 221, 221, 242, 242, 264, 264, 291, 291, 300, 300, 339, 339, 356, 356, 396, 396, 408, 408, 426, 426, 457, 457, 605, 605, 772, 772, 801, 801, 876, 876], "q = (1/2, 1/2, 0)": [68, 68, 78, 78, 79, 79, 86, 86, 104, 104, 117, 117, 127, 127, 142, 142, 172, 172, 180, 180, 190, 190, 192, 192, 220, 220, 242, 242, 265, 265, 293, 293, 300, 300, 337, 337, 359, 359, 395, 395, 409, 409, 425, 425, 455, 455, 606, 606, 771, 771, 804, 804, 877, 877]}, "dispersion_cm-1": {"(ζ, 0, 0)": {"ζ = 0": [0, 0, 0, 77, 82, 86, 91, 92, 100, 102, 103, 113, 116, 127, 138, 153, 155, 172, 177, 188, 195, 196, 200, 211, 217, 222, 230, 246, 247, 262, 283, 287, 290, 326, 338, 342, 343, 389, 397, 402, 408, 418, 421, 424, 429, 460, 597, 621, 773, 782, 801, 836, 844, 869], "ζ = 1/4*": [34, 36, 54, 79, 79, 83, 88, 94, 97, 101, 110, 114, 121, 128, 138, 146, 161, 162, 181, 184, 189, 194, 203, 204, 217, 220, 233, 252, 254, 262, 282, 285, 287, 326, 333, 335, 351, 387, 394, 401, 415, 418, 423, 423, 430, 456, 600, 618, 776, 784, 799, 825, 851, 871], "ζ = 1/2": [52, 61, 64, 72, 76, 91, 92, 93, 102, 102, 107, 120, 122, 129, 132, 146, 157, 164, 176, 184, 186, 190, 199, 202, 216, 219, 236, 252, 262, 277, 278, 279, 281, 323, 330, 334, 356, 387, 388, 401, 418, 421, 422, 427, 431, 450, 606, 611, 779, 786, 796, 818, 852, 874]}, "(0, ζ, 0)": {"ζ = 0": [0, 0, 0, 77, 82, 86, 88, 97, 99, 100, 102, 103, 116, 127, 138, 145, 155, 172, 177, 188, 193, 196, 200, 210, 222, 225, 244, 247, 258, 267, 282, 287, 290, 298, 338, 343, 375, 389, 397, 402, 402, 408, 421, 424, 429, 460, 597, 621, 773, 788, 801, 836, 851, 862], "ζ = 1/4*": [35, 46, 67, 73, 77, 82, 92, 93, 102, 104, 108, 116, 129, 132, 137, 150, 151, 162, 177, 182, 191, 194, 199, 199, 218, 218, 248, 258, 264, 272, 279, 287, 290, 294, 335, 339, 376, 388, 396, 396, 403, 408, 416, 426, 445, 458, 599, 617, 774, 784, 809, 831, 850, 860], "ζ = 1/2": [65, 65, 68, 68, 87, 87, 97, 97, 106, 106, 121, 121, 131, 131, 140, 140, 167, 167, 173, 173, 182, 182, 197, 197, 213, 213, 255, 255, 277, 277, 282, 282, 288, 288, 335, 335, 381, 381, 393, 393, 404, 404, 422, 422, 455, 455, 607, 607, 777, 777, 821, 821, 854, 854]}, "(0, 0, ζ)": {"ζ = 0": [0, 0, 0, 77, 82, 86, 92, 93, 100, 100, 102, 103, 116, 127, 138, 146, 155, 172, 177, 188, 196, 196, 200, 217, 222, 230, 240, 247, 261, 262, 286, 287, 290, 302, 326, 338, 343, 389, 397, 402, 408, 421, 424, 428, 429, 468, 597, 621, 773, 782, 798, 801, 836, 909], "ζ = 1/4*": [30, 41, 50, 65, 78, 83, 85, 91, 98, 105, 107, 112, 115, 126, 130, 151, 152, 158, 185, 187, 194, 194, 199, 216, 222, 229, 243, 245, 259, 263, 281, 291, 298, 302, 328, 333, 343, 389, 397, 401, 408, 418, 423, 429, 436, 463, 597, 622, 773, 782, 798, 800, 837, 909], "ζ = 1/2": [53, 55, 62, 70, 75, 80, 81, 89, 94, 108, 111, 117, 117, 120, 123, 149, 149, 155, 183, 189, 191, 192, 198, 216, 222, 229, 241, 248, 258, 268, 272, 293, 302, 314, 322, 330, 343, 389, 397, 401, 408, 415, 422, 429, 445, 456, 597, 623, 773, 782, 798, 800, 837, 909]}}, "density_of_states": {"bin_width_cm-1": 50, "percent_of_modes": [1, 15, 14, 13, 8, 10, 6, 6, 10, 2, 0, 0, 3, 0, 0, 5, 4, 3, 0]}, "mean_frequency_cm-1": 306, "mean_frequency_by_element_cm-1": {"Rb": 89, "Lu": 142, "Be": 720, "F": 301}, "debye_temperature_of_the_mean_frequency_K": 588, "widest_gap_cm-1": 142, "branch_groups": [{"branches": 46, "range_cm-1": [0, 468], "kinetic_energy_percent": {"F": 71, "Lu": 13, "Rb": 13}}, {"branches": 2, "range_cm-1": [597, 623], "kinetic_energy_percent": {"F": 99}}, {"branches": 6, "range_cm-1": [765, 921], "kinetic_energy_percent": {"Be": 81, "F": 19}}], "zero_point_energy_meV_per_atom": 57.0, "vibrational_free_energy_meV_per_atom": {"50 K": 57, "100 K": 54, "200 K": 41, "298 K": 20, "600 K": -84, "1000 K": -278}, "vibrational_entropy_J_per_K_mol_atoms": {"50 K": 2.3, "100 K": 7.6, "200 K": 17.2, "298 K": 24.7, "600 K": 40.1, "1000 K": 52.4}, "isochoric_heat_capacity_J_per_K_mol_atoms": {"50 K": 4.8, "100 K": 10.6, "200 K": 17.2, "298 K": 20.2, "600 K": 23.4, "1000 K": 24.3}, "isochoric_specific_heat_at_298_K_J_per_g_K": 0.474, "mean_on_site_force_constant_N_per_m": {"Rb": 45, "Lu": 281, "Be": 298, "F": 131}, "rms_displacement_along_one_axis_at_298_K_Å": {"Rb": 0.118, "Lu": 0.073, "Be": 0.087, "F": 0.112}, "rms_displacement_along_one_axis_at_0_K_Å": {"Rb": 0.049, "Lu": 0.03, "Be": 0.059, "F": 0.064}, "rms_displacement_by_axis_at_298_K_Å": {"Rb": {"a": 0.119, "b": 0.112, "c": 0.117}, "Lu": {"a": 0.078, "b": 0.067, "c": 0.075}, "Be": {"a": 0.087, "b": 0.086, "c": 0.086}, "F": {"a": 0.105, "b": 0.115, "c": 0.113}}}, "ground_state": {"method": "r²SCAN", "program": "dft", "energy_above_hull_meV_per_atom": 0, "magnetic_order": "none"}, "notes_on_the_results": {"notes": ["The zone's boundary is listed only where a wave doubles the cell. The softest mode there has 45% of its kinetic energy on Lu, 31% on Rb and 22% on F. Rb moves furthest."]}, "run_times": {"this_property": ["r²SCAN single point, 33 runs (18 atoms, 48 k-points): 29 to 54 s each on 4 vCPUs (Intel Xeon), summing to 21 min.", "r²SCAN single point, 104 runs (36 atoms, 24 k-points): 14 to 50 s each on 16 vCPUs, summing to 36 min.", "r²SCAN DFPT permittivity and Born charges with their ground state (18 atoms, 36 k-points, further k-points of its own for the field's response): 21 s on 16 vCPUs (Intel Xeon).", "phonopy, phonon spectrum and thermal properties from given force constants (18 atoms): 11 s on 4 vCPUs (Intel Xeon).", "phonopy, phonon density of states from given force constants (18 atoms): 5 s on 4 vCPUs (Intel Xeon).", "phonopy, phonon dispersion from given force constants (18 atoms): 2 s on 4 vCPUs (Intel Xeon).", "Together these used 11 vCPU-hours."]}}